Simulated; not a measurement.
{"formula": "Rb2Cu2NpTe4", "space_group": "C2/m", "property": "refractive index and optical absorption", "method": {"name": "r²SCAN+rVV10 by independent particles, moved to HSE06's gap, without excitons, local fields, phonons or spin–orbit coupling", "program": "dft", "known_error": "We have no test on magnets, and in our tests on 54 other crystals with direct gaps over 1.2 eV, it missed the refractive index measured below the gap by 3% on average."}, "notes": ["Spin–orbit coupling, which is left out, splits a partly filled f shell, and may change the gap and this spectrum markedly.", "The onsets share the error of HSE06's gap. We have no test on such magnets, and in our tests on four magnetic dioxides of actinides HSE06 missed the measured gap by 0.3 eV on average.", "The remaining notes are on the crystal's structure and ground state.", "A partly filled 5f shell has several states in r²SCAN, and a calculation can end in one that is up to 0.1 eV per atom above the lowest, with another gap and another ranking of the magnetic orders.", "The ground state's moments on neptunium are the spins alone, without the orbital moments that spin–orbit coupling brings. The real moments on neptunium, and their order, may be quite different, or they may vanish.", "r²SCAN+rVV10 can choose the wrong magnetic order, or give one to a crystal that really has none."], "caution": "Some of these results are doubtful; see the notes after them.", "values": {"refractive_index_at_long_wavelengths": 2.93, "electronic_permittivity": 8.61, "refractive_index_at_589_nm": 2.39, "refractive_index_at_589_nm_by_polarisation": {"at 7° from a": 1.74, "at 10° from b": 2.66, "nearly perpendicular to the ab plane": 2.74}, "birefringence_at_long_wavelengths": 0.69, "birefringence_at_589_nm": 1.002, "abbe_number": null, "onset_of_direct_absorption_at_1_per_μm_eV": 0.81, "onset_above_band_gap_eV": 0.21, "onset_of_direct_absorption_at_10_per_μm_eV": 1.62, "direct_absorption_at_589_nm_per_μm": 12, "efficiency_of_an_ideal_solar_cell_0.5_μm_thick_by_direct_absorption_percent": 15.2}, "structure": {"cell": {"a": 15.854, "b": 4.36, "c": 8.569, "beta": 109.13}, "sites": [["Rb", "4i", 0.1356, 0, 0.5588], ["Cu", "4i", 0.3188, 0, 0.0111], ["Np", "2a", 0, 0, 0], ["Te", "4i", 0.2005, 0, 0.1729], ["Te", "4i", 0.4776, 0, 0.2355]], "relaxed_in": "r²SCAN+rVV10", "starting_structure": "a calculated one from the Alexandria database"}, "ground_state": {"method": "r²SCAN+rVV10", "program": "dft", "energy_above_hull_meV_per_atom": 3, "magnetic_order": "antiferromagnetic"}, "notes_on_the_results": {"notes": ["Every transition is moved up by 0.48 eV, which makes the least direct gap 0.80 eV, as in HSE06. The band gap in HSE06 is 0.61 eV, and without phonons nothing is absorbed between the two.", "The transition across r²SCAN+rVV10's least direct gap is weak: its Kane energy 2|p|²/m is 0.03 eV, as a mean over polarisations. The first transition at that point whose mean Kane energy is 1 eV or more lies 2.28 eV higher.", "Some polarisation reaches 1 per μm at 0.80 eV, and at 1.20 eV all of them do, a spread of 0.39 eV. The first polarisation lies at 11° from b and the last nearly perpendicular to the ab plane, 88° apart. In between, the strongest absorption falls back to 1.2 per μm, at 1.05 eV.", "Up to 8 eV, the mean ε₂, smoothed by 0.1 eV, has peaks of 5.9 at 1.8 eV, 6.1 at 3.1 eV, 6.4 at 3.8 eV and 7.6 at 6.7 eV.", "Light of 589 nm lies above the direct gap, so the index there is the real part of a complex one, which we haven't tested and which can change fast with the wavelength. The mean index doesn't rise from 656 nm to 486, where it is 2.94 and 2.90, so it has no Abbe number.", "Sunlight (AM1.5G) offers 62.0 mA/cm² above the band gap of 0.61 eV, of which a film 500 nm thick on a mirror, with no reflection at its front, absorbs 49.8 by direct transitions. With only the radiative loss of a perfect absorber with that gap, a film's efficiency would be 15.2%. That is as uncertain as the absorption near the edge.", "The shift exceeds the gap that it corrects, so the strength of the absorption near the edge is uncertain. Where that absorption is strong, the index is uncertain too, even at long wavelengths. In a magnet one shift for all transitions is crude, and those within an ion's own shell, which colour many such crystals, are missing. With Np, spin–orbit coupling could lower the edge by anything from almost nothing to about 1.2 eV, and no value from this spectrum is corrected for that. If p, d or f levels of Np and Te form a band edge, spin–orbit coupling mixes them, which can brighten a weak or forbidden transition, though not one that parity forbids, and can shrink the spread between polarisations. r²SCAN+rVV10 misplaces the f levels of Np, so the transitions from or to them are unreliable.", "The remaining notes are on the crystal's structure and ground state.", "The ground state's band edges weren't searched for again with spin–orbit coupling, so its gap with that may be too wide.", "In r²SCAN+rVV10, a gap as narrow as this crystal's is often half the real one, or less."]}, "run_times": {"this_property": ["HSE06 single point with band energies, 5 runs (18 atoms, 18 k-points, spin-polarised): from 21 min to 63 min (both of those: bands at 7 k-points) on 32 vCPUs (Intel Xeon), summing to 2.6 h.", "PBEsol+U single point, 2 runs (18 atoms, 8 k-points, spin-polarised): 47 s to 9.5 min each on 4 vCPUs (Intel Xeon).", "PBEsol+U search for the lowest filling of the orbitals (18 atoms, 8 k-points, spin-polarised, light settings): 16 min on 4 vCPUs (Intel Xeon).", "r²SCAN+rVV10 single point with independent-particle optics, 2 runs (18 atoms, 200 k-points, spin-polarised): 6.8 min (1 k-point for the optics, 48 empty bands) and 2.5 h (122 empty bands, k·p interpolation between the k-points) on 16 vCPUs (Intel Xeon).", "Together these used 128 vCPU-hours."]}}